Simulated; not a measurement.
{"material": "amorphous SiO₂/largely crystalline HfO₂ with an oxide layer of 75% V and 25% W", "family": "dipole layers between amorphous silica and largely crystalline hafnia", "design": {"dopant": "W", "codopant": "V", "share": 75}, "added_cations_1e14_per_cm2": {"V": 5.44, "W": 1.81}, "method": "Learned potentials made this structure. NEP89 quenched the two films, and PET-MAD relaxed them, and then, with every mass set to 25 u, melted the middle of the stack at 5000 K, held it at 3200 K for 4.5 ps, cooled it to 1400 K in 9 ps and then to 100 K, and relaxed it. r²SCAN at 500 eV (PAW, Γ point, dipole correction) then relaxed it for up to 12 steps, towards 0.12 eV/Å. Atoms tagged 0 stayed where the potentials put them, and those tagged 2 moved as one body. The undoped stacks' and crystalline oxides' values were calculated beforehand in the DFT code, with the same PAW files. A threshold shift is the vacuum step of a blank, which is the same stack with a layer of HfO₂, less this stack's.", "check_against_measurements": "This method missed its check: for six elements, differences between mean shifts were 0.32 V off, where 0.25 was allowed and predicting no change gives 0.44. That supports a large change's direction, and not its size. The other quantities are unchecked. No measured shift was compared for V. No measured shift was compared for W.", "limits": "There is no silicon channel, gate metal or fixed charge, and the layer was put at the interface by hand. The potentials have no explicit long-range electrostatics. PET-MAD's energies favour large dipoles more than r²SCAN's do, so it probably exaggerates differences between layers. The slab's free faces can set its gap. The melt's height is fixed by an assumed volume for each oxide, which the added thickness mostly repeats.", "note": "This is one small glass. Its step scatters from glass to glass by 0.6 to 1.2 V, depending on the layer, so only the mean of many is a prediction. A state's shares are as the DFT code divides it among the atoms, and another division would give other shares.", "zero_of_the_shifts": "The blank only adds HfO₂ to HfO₂, which should shift nothing, yet its vacuum step lies 0.26 ± 0.05 V from that of the stack with no layer, for an unknown cause. So the zero of these shifts is unsure by about that much, and those from the blank were mostly more negative than the measured ones. This layer's mean shift is negative from the blank and positive from the stack with no layer, so the calculation doesn't show which way it moves a threshold.", "threshold_shift_of_all_cells_V": {"mean": -0.19, "standard_error": 0.072, "cells": 119, "mean_from_the_stack_with_no_layer": 0.081}, "r2SCAN": {"vacuum_step_hafnia_less_silica_eV": -1.226, "slab_gap_eV": 2.787, "highest_filled_state_shares": {"O": 0.95, "Si": 0.0, "Hf": 0.05, "W": 0.0, "V": 0.0}, "lowest_empty_state_shares": {"O": 0.27, "Si": 0.0, "Hf": 0.02, "W": 0.02, "V": 0.69}, "threshold_shift_V": -0.14, "largest_force_left_eV_per_angstrom": 0.118, "dopants": {"V": {"effective_coordination_number": 3.58, "oxygen_bond_angstrom": 1.699, "share_of_its_oxygens_on_Si": 0.25, "share_of_its_oxygens_on_Hf": 0.46}, "W": {"effective_coordination_number": 4.97, "oxygen_bond_angstrom": 1.874, "share_of_its_oxygens_on_Si": 0.08, "share_of_its_oxygens_on_Hf": 0.67}}, "Si_O_Si_bridges": 44, "oxygens_on_one_Si": 8, "O_O_bonds": 0}, "structure_from_the_learned_potentials": {"cell_angstrom": [10.5, 10.5, 30.0], "elements": "O O O O O Si Si O Si Si Si Si O O O O O O Si O O O Si O Si Si O Si Si O O O O O O Si O O O O Si O O O O Si Si Si O O O Si Si Si O O O O O O O Si O O O Si O O Si Si O O Hf O O O Hf Hf O O O O Hf O O Hf O O Hf O Hf O O O Hf O O O O O Hf Hf O O O O O O O Hf O O O O O O O Hf Hf Hf Hf O O O O O Hf O O Hf Hf O O Hf Hf O O Hf Hf O Hf Hf O O O O W V V O O O O O O V O O O O O O O O V V O V O O W O O", "tags": "00011101110100101100001110110011101000110001010010101100001001111000111112211211212111211122221112222112222221121112112221112222221211211211122111111111111111111111111111111", "positions_angstrom": [[0.65, 7.372, 8.546], [7.923, 1.244, 8.775], [8.606, 9.774, 5.762], [8.66, 9.073, 14.84], [2.533, 10.04, 11.29], [7.821, 6.643, 9.963], [7.054, 9.508, 6.204], [6.854, 6.885, 13.653], [7.992, 2.818, 9.142], [3.55, 1.282, 14.875], [3.577, 5.791, 7.137], [2.264, 9.752, 12.878], [9.646, 9.429, 8.07], [1.666, 3.479, 5.21], [8.908, 7.846, 10.063], [0.365, 2.667, 7.308], [10.482, 4.311, 12.139], [2.301, 6.658, 10.913], [6.63, 6.561, 6.94], [2.725, 1.775, 6.831], [2.504, 6.864, 6.538], [7.392, 6.573, 8.384], [2.66, 2.717, 11.46], [1.451, 1.761, 10.935], [5.966, 6.205, 12.444], [6.426, 0.661, 8.512], [5.683, 0.605, 9.945], [9.887, 4.393, 10.643], [10.016, 9.482, 6.501], [9.395, 3.806, 5.437], [9.285, 2.989, 10.101], [8.59, 5.336, 10.496], [3.283, 0.191, 13.711], [0.58, 0.2, 6.318], [4.972, 4.963, 16.358], [1.262, 1.297, 7.321], [8.175, 3.65, 7.75], [7.003, 2.709, 5.511], [6.542, 3.072, 9.935], [2.768, 4.112, 10.69], [0.353, 3.848, 6.161], [1.536, 0.612, 8.75], [5.041, 6.431, 7.228], [4.166, 2.16, 11.293], [3.737, 4.37, 6.391], [2.814, 6.763, 12.463], [5.783, 1.675, 5.82], [3.136, 2.977, 5.826], [6.571, 6.737, 11.013], [4.432, 2.27, 5.093], [0.73, 10.073, 13.367], [7.929, 3.869, 6.164], [2.104, 5.364, 9.945], [1.427, 0.243, 10.316], [6.676, 9.743, 7.777], [6.801, 7.912, 6.035], [5.627, 1.62, 7.454], [6.175, 0.134, 5.378], [4.42, 6.631, 12.515], [0.434, 5.36, 6.778], [0.163, 8.031, 6.085], [10.159, 8.512, 9.284], [0.289, 9.567, 10.349], [5.956, 4.592, 12.706], [2.485, 8.185, 13.132], [0.928, 6.899, 6.991], [2.892, 5.455, 8.568], [7.207, 5.324, 6.053], [5.714, 1.964, 10.859], [1.146, 4.28, 13.281], [0.557, 4.966, 9.695], [1.998, 5.656, 13.317], [10.241, 2.487, 19.565], [1.526, 0.134, 22.894], [10.27, 8.239, 24.904], [6.839, 6.526, 21.168], [6.891, 7.684, 19.434], [3.273, 1.55, 23.378], [4.997, 8.4, 19.554], [10.259, 3.998, 21.022], [6.774, 0.18, 24.849], [8.626, 1.141, 19.304], [10.271, 6.799, 23.381], [3.186, 9.197, 21.097], [3.235, 3.902, 21.263], [8.554, 5.119, 20.754], [5.021, 7.913, 23.09], [4.527, 0.546, 19.192], [1.506, 10.313, 20.815], [0.346, 2.354, 17.384], [5.022, 9.387, 24.479], [8.533, 5.385, 22.895], [3.272, 0.181, 24.85], [8.519, 7.911, 23.093], [1.831, 0.981, 17.151], [3.297, 2.318, 17.91], [6.248, 2.009, 17.708], [6.768, 8.239, 24.907], [5.022, 2.665, 23.087], [6.774, 5.43, 24.85], [5.022, 4.136, 24.478], [1.551, 5.088, 20.831], [0.367, 4.012, 14.664], [10.275, 5.43, 24.854], [3.272, 5.432, 24.852], [3.273, 8.241, 24.905], [8.533, 0.133, 22.895], [1.524, 5.384, 22.895], [10.274, 0.179, 24.852], [10.3, 7.764, 19.544], [8.641, 6.352, 19.087], [8.523, 2.662, 23.092], [3.36, 6.467, 21.156], [10.31, 9.209, 21.054], [8.856, 6.417, 15.373], [1.522, 7.912, 23.094], [8.571, 8.871, 19.261], [3.054, 7.719, 19.519], [3.271, 6.801, 23.38], [6.77, 6.8, 23.381], [1.523, 9.386, 24.48], [5.028, 2.962, 19.914], [8.584, 3.65, 19.219], [3.631, 4.666, 19.012], [5.027, 0.138, 22.894], [10.274, 2.989, 24.902], [8.523, 9.385, 24.48], [6.771, 2.991, 24.903], [1.525, 2.662, 23.09], [1.525, 4.135, 24.479], [8.543, 10.279, 20.78], [3.275, 2.99, 24.904], [6.845, 9.135, 21.012], [5.037, 4.952, 20.756], [6.772, 1.552, 23.379], [10.2, 6.541, 21.243], [7.329, 3.131, 14.563], [8.526, 4.136, 24.479], [5.046, 10.029, 20.876], [6.754, 1.149, 21.158], [7.014, 2.448, 19.585], [10.274, 1.549, 23.378], [5.024, 5.386, 22.893], [10.33, 1.268, 21.228], [5.907, 8.825, 15.216], [0.654, 10.111, 16.208], [7.325, 7.884, 15.169], [0.618, 3.885, 16.399], [9.072, 6.4, 17.033], [3.162, 1.322, 21.186], [1.417, 6.429, 19.361], [3.934, 0.413, 16.271], [5.806, 5.863, 18.951], [1.503, 8.983, 19.151], [1.56, 1.086, 19.233], [5.266, 0.63, 17.584], [10.212, 7.537, 17.367], [2.178, 1.944, 15.427], [6.868, 3.982, 21.025], [6.273, 9.893, 17.647], [1.969, 4.611, 16.761], [9.851, 4.806, 17.163], [2.222, 3.087, 12.976], [4.73, 2.296, 14.452], [10.159, 10.207, 14.794], [4.459, 5.578, 17.743], [9.543, 1.146, 14.763], [6.117, 3.037, 13.582], [3.663, 7.099, 17.657], [7.339, 7.368, 17.011], [3.215, 2.573, 19.702], [1.562, 3.494, 19.524], [6.53, 1.89, 12.271]]}, "structure_after_r2SCAN": {"cell_angstrom": [10.5, 10.5, 30.0], "elements": "O O O O O Si Si O Si Si Si Si O O O O O O Si O O O Si O Si Si O Si Si O O O O O O Si O O O O Si O O O O Si Si Si O O O Si Si Si O O O O O O O Si O O O Si O O Si Si O O Hf O O O Hf Hf O O O O Hf O O Hf O O Hf O Hf O O O Hf O O O O O Hf Hf O O O O O O O Hf O O O O O O O Hf Hf Hf Hf O O O O O Hf O O Hf Hf O O Hf Hf O O Hf Hf O Hf Hf O O O O W V V O O O O O O V O O O O O O O O V V O V O O W O O", "tags": "00011101110100101100001110110011101000110001010010101100001001111000111112211211212111211122221112222112222221121112112221112222221211211211122111111111111111111111111111111", "positions_angstrom": [[0.65, 7.372, 8.546], [7.923, 1.244, 8.775], [8.606, 9.774, 5.762], [9.172, 8.754, 14.569], [2.792, 9.806, 11.026], [7.833, 6.626, 9.954], [7.054, 9.508, 6.204], [6.917, 6.851, 13.629], [8.016, 2.813, 9.139], [3.908, 1.081, 14.684], [3.577, 5.791, 7.137], [2.701, 9.579, 12.647], [9.646, 9.429, 8.07], [1.666, 3.479, 5.21], [8.897, 7.847, 10.061], [0.365, 2.667, 7.308], [10.534, 4.323, 12.094], [2.464, 6.365, 10.975], [6.63, 6.561, 6.94], [2.725, 1.775, 6.831], [2.504, 6.864, 6.538], [7.392, 6.573, 8.384], [2.752, 2.598, 11.45], [1.603, 1.493, 11.124], [6.148, 5.987, 12.464], [6.426, 0.661, 8.512], [5.68, 0.59, 9.936], [9.913, 4.383, 10.608], [10.016, 9.482, 6.501], [9.395, 3.806, 5.437], [9.325, 2.969, 10.083], [8.622, 5.321, 10.454], [3.714, 0.079, 13.421], [0.58, 0.2, 6.318], [5.365, 4.933, 16.087], [1.262, 1.297, 7.321], [8.175, 3.65, 7.75], [7.003, 2.709, 5.511], [6.581, 3.06, 9.954], [2.724, 3.767, 10.369], [0.353, 3.848, 6.161], [1.536, 0.612, 8.75], [5.041, 6.431, 7.228], [4.31, 2.171, 11.425], [3.737, 4.37, 6.391], [3.019, 6.53, 12.493], [5.783, 1.675, 5.82], [3.136, 2.977, 5.826], [6.598, 6.65, 11.028], [4.432, 2.27, 5.093], [1.179, 9.82, 13.188], [7.929, 3.869, 6.164], [2.141, 5.186, 9.919], [1.559, 0.095, 10.284], [6.676, 9.743, 7.777], [6.801, 7.912, 6.035], [5.627, 1.62, 7.454], [6.175, 0.134, 5.378], [4.543, 6.021, 12.582], [0.434, 5.36, 6.778], [0.163, 8.031, 6.085], [10.157, 8.493, 9.275], [0.377, 9.477, 10.346], [6.511, 4.427, 12.733], [3.072, 8.056, 12.966], [0.928, 6.899, 6.991], [2.892, 5.455, 8.568], [7.207, 5.324, 6.053], [5.805, 1.919, 10.876], [1.186, 4.288, 13.238], [0.566, 4.966, 9.658], [1.962, 5.707, 13.412], [10.555, 2.394, 19.316], [1.853, 0.018, 22.633], [10.597, 8.124, 24.643], [7.168, 6.42, 20.906], [7.197, 7.625, 19.171], [3.6, 1.435, 23.117], [5.297, 8.278, 19.355], [10.575, 3.892, 20.762], [7.101, 0.065, 24.588], [8.954, 1.037, 19.062], [10.598, 6.683, 23.12], [3.497, 9.082, 20.864], [3.563, 3.792, 20.977], [8.852, 5.009, 20.506], [5.348, 7.798, 22.83], [4.774, 0.408, 18.906], [1.841, 10.214, 20.571], [0.682, 2.192, 17.151], [5.349, 9.271, 24.218], [8.86, 5.27, 22.634], [3.599, 0.066, 24.59], [8.846, 7.796, 22.832], [2.166, 0.807, 16.931], [3.613, 2.226, 17.613], [6.576, 1.791, 17.455], [7.095, 8.124, 24.646], [5.349, 2.549, 22.826], [7.101, 5.314, 24.589], [5.349, 4.021, 24.217], [1.873, 4.974, 20.571], [0.413, 3.851, 14.58], [10.602, 5.315, 24.593], [3.599, 5.316, 24.591], [3.6, 8.126, 24.644], [8.86, 0.018, 22.634], [1.852, 5.268, 22.634], [10.601, 0.064, 24.591], [10.636, 7.673, 19.303], [8.935, 6.243, 18.823], [8.85, 2.547, 22.831], [3.691, 6.35, 20.894], [10.65, 9.104, 20.807], [9.047, 6.169, 15.251], [1.849, 7.796, 22.833], [8.917, 8.763, 19.022], [3.373, 7.614, 19.273], [3.598, 6.686, 23.119], [7.097, 6.685, 23.12], [1.85, 9.271, 24.219], [5.347, 2.847, 19.61], [8.881, 3.545, 18.971], [3.948, 4.547, 18.709], [5.354, 0.022, 22.633], [10.601, 2.874, 24.641], [8.85, 9.27, 24.219], [7.098, 2.875, 24.642], [1.852, 2.546, 22.829], [1.852, 4.02, 24.218], [8.872, 10.166, 20.528], [3.602, 2.874, 24.643], [7.166, 9.041, 20.75], [5.358, 4.837, 20.498], [7.098, 1.437, 23.118], [10.506, 6.434, 20.976], [7.725, 2.714, 14.52], [8.853, 4.02, 24.218], [5.351, 9.93, 20.627], [7.059, 1.039, 20.889], [7.329, 2.327, 19.325], [10.601, 1.433, 23.117], [5.35, 5.271, 22.632], [10.668, 1.164, 20.965], [6.521, 9.085, 15.061], [1.005, 9.912, 16.028], [7.669, 7.828, 15.024], [0.934, 3.755, 16.238], [9.392, 6.249, 16.889], [3.517, 1.213, 20.928], [1.74, 6.33, 19.114], [4.27, 0.186, 16.066], [6.118, 5.772, 18.703], [1.834, 8.894, 18.883], [1.923, 1.004, 19.0], [5.63, 0.395, 17.361], [10.501, 7.437, 17.107], [2.491, 1.689, 15.165], [7.174, 3.858, 20.781], [6.632, 9.669, 17.653], [2.364, 4.409, 16.362], [10.319, 4.748, 17.125], [2.347, 3.212, 12.882], [5.059, 2.168, 14.381], [10.576, 9.967, 14.575], [4.797, 5.485, 17.48], [9.922, 0.888, 14.494], [6.498, 2.838, 13.559], [3.993, 7.003, 17.406], [7.639, 7.341, 16.831], [3.53, 2.466, 19.402], [1.878, 3.406, 19.244], [6.742, 1.717, 12.198]]}, "run_times": ["melt and quench of 2 cells with the learned potential PET-MAD, 64 runs (173 atoms): 3,516 to 6,441 s each on 4 vCPUs (AMD EPYC).", "r²SCAN relaxation, 128 runs (173 atoms): 107 to 1,546 s each on 16 vCPUs (AMD EPYC, Intel Xeon).", "HSE06 single point, 4 runs (173 atoms): 647 to 3,188 s each on 16 vCPUs (AMD EPYC, Intel Xeon)."]}